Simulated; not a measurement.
{"formula": "CaAu4In", "space_group": "Cmcm", "property": "optical response and colour of a metal", "method": {"name": "r²SCAN", "program": "dft", "known_error": "In our tests on 21 metals, its reflectance near 633 nm missed the measured one by 4 percentage points in the median, but by 19 to 28 in copper, TiN and AuAl₂, and in an earlier test by 38 in VN."}, "notes": ["The spectrum is that of independent particles, without local fields or spin–orbit coupling. The free electrons' damping isn't calculated, but taken as 0.1 eV. The transitions between bands are smeared by 0.1 eV, and their lifetimes, which would smooth peaks and dips, are left out.", "A reflectance is a flat surface's at normal incidence, and the colour is that of its mirror reflection in daylight. They and ε are means over polarisations. The film is free-standing and has that mean ε, and the sunlight is AM1.5G. The sphere is far smaller than the wavelength, and a value for a range is a mean over photon energy.", "r²SCAN puts the filled d bands of Au too high, so any transitions from them begin too low, in a true metal by some tenths of an eV.", "The lowest plasmon is taken as the first energy at which ε₁ rises through zero with an ε₂ under 2, or under 5 if that zero is sharp. The strongest peak of energy loss can lie far higher. Over 8 eV ε₁ often grazes zero, so the plasmon can be many eV wide, and another zero could have counted. Its energy hasn't been tested against measurement."], "structure": {"cell": {"a": 4.055, "b": 18.335, "c": 6.746}, "sites": [["Ca", "4c", 0, 0.403, 0.25], ["Au", "4a", 0, 0, 0], ["Au", "4c", 0, 0.5657, 0.25], ["Au", "8f", 0, 0.1554, 0.0445], ["In", "4c", 0, 0.741, 0.25]], "relaxed_in": "r²SCAN", "starting_structure": "a calculated one from the Alexandria database"}, "values": {"unscreened_plasma_energy_of_free_electrons_eV": 5.5, "least_unscreened_plasma_energy_over_polarisations_eV": 4.68, "polarisation_of_plasmon_and_onset": "along c", "lowest_plasmon_eV": 9.78, "interband_onset_eV": null, "reflectance_percent": {"450 nm": 61, "550 nm": 72, "633 nm": 75, "650 nm": 75}, "permittivity_at_633_nm": {"ε1": -17, "ε2": 15}, "interband_ε2": {"0.5 eV": 103, "0.75 eV": 50, "1 eV": 34, "1.25 eV": 31, "1.5 eV": 26, "2 eV": 14, "3 eV": 7.0, "5 eV": 4.6}, "plasmonic_quality_−ε1/ε2_at_633_nm": 1.1, "colour_CIELAB": {"L*": 88, "a*": -1, "b*": 8, "C*": 8}, "sunlight_absorbed_by_an_opaque_piece_percent": 27, "daylight_through_a_10_nm_film_percent": 31, "width_of_hyperbolic_range_eV": 0.0, "absorption_of_a_small_sphere_in_water_um2_per_um3": {"400 to 700 nm": 23, "700 to 1350 nm": 3.5}, "mean_interband_ε2_from_800_to_2500_nm": 43}, "ground_state": {"method": "r²SCAN", "program": "dft", "energy_above_hull_meV_per_atom": 44, "magnetic_order": "none"}, "notes_on_the_results": {"notes": ["The free electrons' plasma energy is 5.50 eV (5.3 along a, 4.7 along b and 6.4 along c). The plasmon is given for light polarised along c, where the crystal conducts best. That polarisation's ε₁ first rises through zero at 6.41 eV, but with an ε₂ of 3.8 that is too damped to count as a plasmon. With such a loss a zero counts only if its width is under a fifth of its energy, and this one's width is 6.26 eV. The lowest zero that is sharp, or has little loss, is the plasmon at 9.78 eV.", "For light polarised along c, the ε₂ of the transitions between bands is already over 1 at 0.3 eV, the lowest energy that is looked at, so no onset is given. A clear window, in which it stays under 1 just above the plasmon, is looked for only where the plasmon lies under 5 eV.", "At 633 nm, depending on the polarisation, it reflects 70% along a, 75% along b and 79% along c, a contrast of 9 points.", "The absorption of a small sphere of it in water has no strong, clear peak between 0.5 and 5 eV, but rises to 89 μm² per μm³ by 5 eV. The sphere's plasmon needs ε₁ near −3.5 and a small ε₂.", "From 6.41 eV to 6.70 eV, ε₁ is negative for one polarisation and positive for another. But to count as hyperbolic it has to be larger in size than ε₂ in both, and no such range is 0.05 eV wide. Within that stretch it comes nearest at 6.56 eV, where ε is −0.04 + 4.0i along a, −0.84 + 3.4i along b and 0.23 + 4.0i along c."]}, "run_times": {"this_property": ["r²SCAN single point with independent-particle optics (12 atoms, 288 k-points, 184 bands, k·p interpolation between the k-points): 4.0 min on 4 vCPUs (Intel Xeon)."]}}